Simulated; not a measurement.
{"formula": "Al2O3", "space_group": "R-3c", "property": "relaxed structure and ground state", "method": {"name": "LAK", "program": "VASP 6.6.1", "in_general": "The crystal is relaxed with density functional theory in VASP, a plane-wave PAW code, using LAK, a meta-GGA functional, with spin. DFT starts from a learned potential's guess (PET-MAD or PET-OMat) where that lies near the starting structure, and from the starting structure too where the guess goes far. A few collinear magnetic orders are tried wherever a moment survives, and the relaxation keeps the starting symmetry unless such an order lowers it. All this is at 0 K, for perfectly ordered crystals, without zero-point energy, spin–orbit coupling, a Hubbard U or long-range dispersion forces. VASP gives the energies, forces and stresses, and our own optimiser moves the atoms and the cell, with the stress corrected for the finite cutoff."}, "values": {"volume_Å3_per_atom": 8.56, "density_g_per_cm3": 3.96, "formation_energy_eV_per_atom": -3.269, "band_gap_eV": 7.4, "least_direct_gap_eV": 7.4, "magnetic_order": "none"}, "structure": {"cell": {"a": 4.771, "c": 13.026}, "sites": [["Al", "12c", 0, 0, 0.1481], ["O", "18e", 0.3063, 0, 0.25]], "relaxed_in": "LAK", "starting_structure": "a measured one from the Crystallography Open Database", "before_relaxation": {"space_group": "R-3c", "cell": {"a": 4.758, "c": 12.99}, "sites": [["Al", "12c", 0, 0, 0.1477], ["O", "18e", 0.3062, 0, 0.25]]}}, "measured": ["Measured at 298 K: a = 4.758 Å and c = 12.990 Å (Schreyer et al., Journal of Applied Crystallography, 2014; COD 2300448). The relaxed volume is 0.8% larger. In the measured cell, the relaxed fractional coordinates put every atom within 0.01 Å of its measured place."], "notes_on_the_results": {"notes": ["Relaxed Al₂O₃: space group R-3c, 10 atoms in the primitive cell, 8.56 Å³ per atom, 3.96 g/cm³", "Neighbours: Al has 6 O (3 at 1.86 and 3 at 1.97 Å) [AlO₆ octahedron, angles 80 to 101°]. O has 4 Al (2 at 1.86 and 2 at 1.97 Å). The shortest Al–Al distance is 2.65 Å.", "Formation energy: −3.269 eV per atom, from fcc Al (space group Fm-3m) and O₂ molecules.", "Magnetism: no moments survive from a start with parallel spins.", "Band gap (LAK): 7.40 eV, direct, at Γ."]}, "run_times": {"this_calculation": ["VASP, LAK single point, 2 runs (10 atoms): 94 s (4×4×4 k-mesh, spin-polarised, light settings) and 1.8 min (245 k-points) on 4 vCPUs (AMD EPYC).", "The learned potential PET-OMat, finite-difference Hessian to precondition DFT's relaxation (10 atoms): 11 s on 4 vCPUs (AMD EPYC).", "VASP, LAK relaxation (10 atoms, 4×4×4 k-mesh, 3 steps): 3.2 min on 4 vCPUs (AMD EPYC).", "VASP, LAK single point with band energies (10 atoms, 100 k-points, bands at 104 k-points): 4.2 min on 4 vCPUs (AMD EPYC).", "Together these used 43 vCPU-minutes."]}}